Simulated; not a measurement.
{"formula": "SbSe2", "space_group": "C2/m", "property": "band gap under pressure", "method": {"name": "r²SCAN+rVV10, from cells of slightly less and more volume with the shape and atoms relaxed, at 0 K", "program": "dft", "known_error": "In our tests of r²SCAN on nine mostly stiff crystals without moments, the gap's dE/d ln V was on average 1.0 eV from the measured one and its dE/dP 7 meV per GPa, though a soft crystal's error per GPa can be many times that."}, "notes": ["Its molecules, chains or layers are only weakly bound to one another, so the modulus, and any slope per GPa, is rough.", "The slopes leave out spin–orbit coupling, which can change them.", "The remaining notes are on the crystal's structure and ground state.", "Without spin–orbit coupling, a narrow gap in r²SCAN+rVV10 of a compound of Sb, Te, Hg or Tl can be too wide as well as too narrow."], "caution": "The crystal's structure or ground state is in some doubt; see the notes after the results.", "values": {"gap_slope_with_pressure_meV_per_GPa": -77.0, "gap_slope_with_log_volume_eV": 1.74, "least_direct_gap_slope_with_log_volume_eV": 2.23, "hydrostatic_bulk_modulus_GPa": 22.7}, "structure": {"cell": {"a": 11.287, "b": 4.031, "c": 7.951, "beta": 109.73}, "sites": [["Sb", "4i", 0.1056, 0, 0.3264], ["Se", "4i", 0.3463, 0, 0.3961], ["Se", "4i", 0.389, 0, 0.927]], "relaxed_in": "r²SCAN+rVV10", "starting_structure": "a calculated one from the Alexandria database"}, "ground_state": {"method": "r²SCAN+rVV10", "program": "dft", "energy_above_hull_meV_per_atom": 10, "band_gap_eV": 0.91, "band_gap_with_spin_orbit_eV": 0.84, "magnetic_order": "none"}, "notes_on_the_results": {"notes": ["With 2% less and more volume (steps of 0.02 in ln V), and the shape and atoms relaxed, the pressure changes by +0.49 and −0.41 GPa, which is a bulk modulus of 22.7 GPa. Each 1% of volume changes a by 0.53%, b by 0.19% and c by 0.50%, and the angles too.", "The r²SCAN+rVV10 gap changes by −34 meV when squeezed and by +35 meV when stretched, so dE/d ln V is 1.74 eV and dE/dP is −77.0 meV per GPa.", "The least direct gap changes by −44 meV when squeezed and by +45 meV when stretched, so its dE/d ln V is 2.23 eV and its dE/dP is −98.3 meV per GPa.", "The remaining notes are on the crystal's structure and ground state.", "The crystal lies 10 meV per atom above another structure of this formula, one built by analogy with a form of BiSe₂, in space group C2/m too but with its atoms arranged differently."]}, "run_times": {"this_property": ["r²SCAN+rVV10 relaxation in a fixed cell, 9 runs (6 atoms, 240 k-points): from 6 s (1 step) to 17 s (6 steps) on 16 vCPUs, summing to 96 s.", "r²SCAN+rVV10 single point with band energies, 3 runs (6 atoms, 60 k-points, bands at 69 k-points): 11 s each on 4 vCPUs (Intel Xeon), summing to 33 s.", "Together these used 28 vCPU-minutes."]}}